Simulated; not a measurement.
{"film": "amorphous In–Ga–Zn oxide (In:Ga:Zn = 1:2:1)", "defect": "an oxygen vacancy", "method": "Plane-wave PAW DFT in VASP 6.6.1, with the potentials In_d, Ga_d_GW, Zn, O and H, at 450 eV, in a periodic amorphous cell of about 72 metal atoms, made self-consistent at the one k-point (¼, ¼, ¼). Each run begins with a rough one in PBEsol, which in a charged cell gives a BRMIX warning, as it starts from neutral atoms. Every run is a single point at a structure that r²SCAN relaxed in our DFT code, in a cell that a learned potential had quenched. A defect's structure is a minimum from a search about one site. It needn't be the lowest there, nor its charge the stable one. The cell has one defect for about 100 O, and a uniform background cancels any charge. Its O are matched to the perfect film's by the least movement, which also names any vacant site, and a distance from the defect is from the nearest of that site and its H. r²SCAN and LAK are meta-GGAs, and HSE06 is a screened hybrid. A quadrupole coupling, as NMR sees it, is C_Q = eQV_zz/h, where V_zz is the largest principal value in size of the electric field gradient at the nucleus, with the atoms at rest and no spin. η is that tensor's asymmetry, from 0 to 1, and near 1 the sign of C_Q means little. Q is 2.85783 for ²H, −25.58 for ¹⁷O, 772 for ¹¹⁵In, 107 for ⁷¹Ga and 122 for ⁶⁷Zn, in mb (Pyykkö, Mol. Phys. 116, 1328, 2018), the last good to 8%. The cores are frozen, so their polarisation is left out. The atoms described are any H, any hydroxyl's O, the nearest metal to any H on metal and, where electrons are trapped, the nearby metal or pair of metals whose spheres gain most s electrons in r²SCAN. Beside an H, those must also match the metals that hold the electrons in our DFT code. If that leaves no O or no metal, the most changed one is added, which is that within 4 Å whose 1s level the defect moves most, up or down. In, Ga and Zn count as bonded to O within 2.65, 2.35 and 2.5 Å, and to H within 2.45, 2.2 and 2.25, and H to O within 1.3.", "film's_making": "The film is modelled by 8 cubic, periodic and stoichiometric cells of 171 atoms, with no surface and no hydrogen of their own. A learned potential cooled each from a melt, at 10 K/ps from 1,900 to 700 K, at no pressure. r²SCAN relaxed the cells to zero pressure, though a cube keeps a shear stress of about 1 GPa, and aged them: it put a vacancy (neutral, and +2) or a proton at each O, or a hydride beside each metal atom, relaxed, undid that and relaxed again, and kept any form that was over 0.04 eV lower with no O–O or metal–metal bond. A wider search can still find lower ones. A sputtered or ALD film isn't made so, and its structure may differ.", "known_errors": "Against PySCF's r²SCAN with all electrons in 11 small molecules, the gradients at In, Ga and Zn were on average 10 to 12% too small with the usual potentials, and 2 to 4% with semicore ones, which free the next s and p shells. With either they were about 4% too small at O, and 3% too large at H. In four cells of amorphous InGaZnO₄, semicore potentials raised In's by 10%, Ga's by 9% and Zn's by 4%. No value here is corrected for that. In five defects' cells with the usual potentials, a cutoff of 600 eV or four k-points moved an element's in r²SCAN by under 1% on average. No larger cell was tried, and no second code has repeated a film.", "lab_check": "Against seven measured couplings of Zn, Ga and O in crystalline oxides and hydroxides, r²SCAN's median miss was 20%, which misses our bar of 15%, LAK's 20% and HSE06's 18%. r²SCAN's were 20 to 26% too small at three Ga, 43% at the one Zn, and up to 17% too large at three O. With semicore potentials, which we tried afterwards, its median miss was 18%. We found none at In or H, or in a film.", "series": "Quadrupole couplings: oxygen vacancies in amorphous In–Ga–Zn oxide (In:Ga:Zn = 1:2:1)", "cell": {"name": "cell 6, site 138", "atoms_with_no_defect": "In18 Ga36 Zn18 O99", "side_Å": 13.02, "film's_density_g/cm³": 5.66}, "charge": "0", "metals_about_the_vacant_site_in_the_perfect_film": "InGa2", "atoms_within_4_Å_of_the_defect_or_described_below,_by_their_numbers_in_this_cell,_xyz_in_Å": "the vacant site: 0.00 0.00 0.00; Ga 51: 1.36 -0.35 0.75; Ga 26: -0.69 -1.48 -0.03; O 137: 2.48 0.46 -0.53; O 129: -2.52 -0.83 0.38; O 163: 1.40 0.90 2.10; In 16: 1.44 0.98 -2.26; O 126: -1.04 -0.64 2.60; Ga 29: -2.13 0.83 2.05; Zn 56: -1.31 2.58 -1.06; O 151: 0.45 2.70 -1.59; O 111: -1.38 -2.37 -1.58; O 113: -2.08 1.02 -2.17; O 93: -2.58 1.86 0.44; O 136: -0.44 -3.07 0.94; O 73: 0.94 -0.98 -2.94; Ga 30: -3.13 0.48 -0.76; O 157: 2.32 -1.79 1.52; Zn 58: 0.29 0.44 3.58; Zn 65: 2.37 2.46 1.76; O 100: -1.29 2.06 3.07", "nuclei": [{"nucleus": "¹⁷O of atom 137", "is": "the most changed O within 4 Å", "neighbours_(and_how_many_O_each_metal_has)": "Ga at 1.87 Å (5 O), Ga at 1.88 Å (3 O), In at 2.08 Å (5 O)", "from_the_defect_Å": 2.57, "in_the_perfect_film": "Ga at 1.84 Å (5 O), Ga at 1.86 Å (4 O), In at 2.15 Å (5 O)", "moved_from_there_Å": 0.13, "in_the_perfect_film_in_r²SCAN": {"C_Q_MHz": 4.17, "η": 0.38}, "C_Q_MHz": {"r²SCAN": 4.16, "LAK": 3.83, "HSE06": 4.37}, "η": {"r²SCAN": 0.21, "LAK": 0.21, "HSE06": 0.19}}, {"nucleus": "⁷¹Ga of atom 26", "is": "a metal with a share of the trapped electrons", "neighbours": "O at 1.88, 1.92 and 1.98 Å; nearest metal Ga at 2.47 Å", "from_the_defect_Å": 1.63, "in_the_perfect_film": "O at 1.82, 1.82, 1.86 and 1.92 Å; nearest metal Zn at 2.80 Å", "moved_from_there_Å": 0.31, "s_electrons_gained_in_r²SCAN": 0.11, "in_the_perfect_film_in_r²SCAN": {"C_Q_MHz": 24.6, "η": 0.84}, "C_Q_MHz": {"r²SCAN": -27.3, "LAK": -28.6, "HSE06": -28.4}, "η": {"r²SCAN": 0.86, "LAK": 0.82, "HSE06": 0.84}}, {"nucleus": "⁷¹Ga of atom 51", "is": "a metal with a share of the trapped electrons", "neighbours": "O at 1.85, 1.88 and 1.89 Å; nearest metal Ga at 2.47 Å", "from_the_defect_Å": 1.59, "in_the_perfect_film": "O at 1.82, 1.85, 1.86 and 1.90 Å; nearest metal In at 3.07 Å", "moved_from_there_Å": 0.45, "s_electrons_gained_in_r²SCAN": 0.07, "in_the_perfect_film_in_r²SCAN": {"C_Q_MHz": 16.3, "η": 0.89}, "C_Q_MHz": {"r²SCAN": -15.2, "LAK": -16.4, "HSE06": -16.2}, "η": {"r²SCAN": 0.19, "LAK": 0.18, "HSE06": 0.19}}], "other_atoms_within_4_Å": {"columns": "the atom (and its neighbours), its distance from the defect in Å, C_Q in MHz in the perfect film in r²SCAN, the same here in r²SCAN, LAK and HSE06, and η here in r²SCAN", "rows": ["O 129 (Ga2Zn) 2.68 4.57 3.76 3.60 3.84 0.36", "O 163 (GaZn2) 2.68 5.80 5.56 5.15 5.76 0.23", "In 16 (5 O) 2.85 338 360 357 378 0.39", "O 126 (Ga2Zn) 2.88 -4.80 -4.95 -4.82 -5.09 0.58", "Ga 29 (4 O) 3.07 18.3 17.0 17.0 17.4 0.89", "Zn 56 (4 O) 3.09 -32.8 -29.0 -29.1 -30.3 0.66", "O 151 (InGaZn) 3.17 5.32 5.30 4.98 5.48 0.60", "O 111 (InGa2) 3.17 5.59 5.83 5.47 6.05 0.51", "O 113 (Ga2Zn) 3.17 -4.62 -4.83 -4.62 -4.98 0.84", "O 93 (InGa2Zn) 3.21 2.50 1.52 1.34 1.71 0.78", "O 136 (GaZn2) 3.24 4.83 4.37 4.16 4.44 0.66", "O 73 (In3Zn, was In3) 3.24 4.87 -3.13 -2.91 -3.29 0.93", "Ga 30 (4 O) 3.26 14.5 16.9 16.9 17.6 0.68", "O 157 (InGa2) 3.30 5.85 6.02 5.58 6.25 0.25", "Zn 58 (5 O) 3.62 -14.2 -22.3 -22.6 -23.5 0.32", "Zn 65 (3 O, was 4 O) 3.84 40.2 50.7 51.6 51.3 0.36", "O 100 (InGaZn) 3.92 -4.47 -4.83 -4.50 -5.12 0.44"]}, "run_times": ["r²SCAN ground state, with core levels and field gradients, in VASP, 2 runs (170 to 171 atoms): 782 to 1,251 s each on 16 vCPUs (AMD EPYC, Intel Xeon).", "LAK ground state, with core levels and field gradients, in VASP (170 atoms): 1,886 s on 16 vCPUs (Intel Xeon).", "HSE06 ground state, with core levels and field gradients, in VASP (170 atoms): 3,766 s on 16 vCPUs (AMD EPYC)."]}